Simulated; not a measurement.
{"formula": "YF3", "space_group": "P6_3/m", "property": "point defect", "of": {"defect": "Y vacancy"}, "method": {"name": "r²SCAN supercell at one k-point, searched from several starting structures in PBEsol, corrected for its size, and set against HSE06's band edges", "program": "VASP 6.6.1, with our DFT code for the band edges and the permittivity, and pydefect 0.10.1 for the correction"}, "notes": ["Charges from +3 to −3 were calculated, in a supercell of 72 atoms whose images lie 10.2 Å apart. There, at one mean-value k-point, away from Γ, VASP relaxed 53 defect structures with PBEsol, and then, with r²SCAN, the best at each charge that the defect held. A relaxation stops, often at its first step in the second functional, once it is predicted to gain under 4 meV more in the first or 8 meV in the second, and that gain is counted. One that runs out of steps may have up to 50 meV left. The size correction (after Kumagai and Oba) uses a static permittivity of 6.4 to 9.0 by axis.", "Each charge's spin was chosen at a k-point that splits degenerate levels, and in PBEsol unless another came close there, so a higher one may be the true one. Only the nearest neighbours are listed, so longer bonds may be left out.", "The remaining notes are on the crystal's structure and ground state.", "The gap of a halide in r²SCAN is typically 25 to 35% too narrow, by our tests."], "caution": "Some of these results are doubtful; see the notes after them.", "values": {"stable_charges": null, "transition_levels": null, "formation_energy_with_fermi_level_at_valence_band_top_eV": null, "formation_energy_with_fermi_level_in_mid_gap_eV": null}, "structure": {"cell": {"a": 5.872, "c": 3.576}, "sites": [["Y", "2c", "1/3", "2/3", 0.25], ["F", "6h", 0.4053, 0.0855, 0.25]], "relaxed_in": "r²SCAN", "starting_structure": "a calculated one from the Open Quantum Materials Database"}, "ground_state": {"method": "r²SCAN", "program": "our DFT code", "energy_above_hull_meV_per_atom": 18, "magnetic_order": "none"}, "notes_on_the_results": {"notes": ["The band edges are HSE06's, by our DFT code, 10.4 eV apart. Aligned by the mean electrostatic potential, HSE06's valence-band top lies 1.07 eV below r²SCAN's, and its conduction-band bottom 0.45 eV above r²SCAN's, whose gap is 8.91 eV with the supercell's settings. Unless it is said below, a deep level stays put while those edges move, so its depth changes by that edge's shift.", "The defect's levels aren't settled, since at a charge of +2 and +1 a run didn't finish or didn't settle.", "The study goes on without counting those runs of the defect, so none of the numbers below is settled. That leaves no calculated state at a charge of +2, though one there may be stable. It may lie far lower, so any formation energy below may be far too high, and any charge beyond those that were calculated is a guess. As the Fermi level rises through the gap, the defect's charge goes from +1 to 0, then −2, then −3. (+1/0) lies 1.25 eV above the valence-band top and 9.18 eV below the conduction-band bottom. (0/−2) isn't settled: it comes out 1.43 eV above the valence-band top and 9.00 eV below the conduction-band bottom, but would move towards the trapped hole's level by as much as that one is too deep, divided by its change of charge. The crossing (0/−3) doesn't depend on that, and lies 2.28 eV above the valence-band top. (−2/−3) lies 3.97 eV above the valence-band top and 6.46 eV below the conduction-band bottom: its hole traps itself on a single F (one with 2 Y neighbours). That comes from the closed shell's own orbital, counted from the band edge, which avoids the self-interaction that spreads such a carrier. This level moves with that edge, so HSE06's shift is no part of its depth.", "At a charge of −3, its 9 nearest F (at first 2.28 to 2.33 Å away) move about 0.25 Å outwards. At a charge of 0, with one unpaired electron and 66% of the atoms' spin on three F, one F atom nearby moves 1.6 Å towards the site, and then has 2 F at 1.66 to 1.79 Å. At a charge of +1, with four unpaired electrons and 74% of the atoms' spin on six F, its 9 nearest F (at first 2.28 to 2.33 Å away) move by up to 0.3 Å outwards and 0.5 Å inwards. At a charge of −2 the defect has the trapped hole. 94% of its orbital is on one F. The F's 2 bonds to Y, of 2.18 Å, lengthen by 0.45 Å. The angle between those two bonds closes from 107° to 90°.", "Formation energy, not settled: −2.02 eV with the Fermi level in mid-gap (5.55 eV at the valence-band top and −17.66 eV at the conduction-band bottom), under the conditions of growth that favour the defect most, with a chemical potential, counted from the element at 0 K, of −14.60 eV for Y, in equilibrium with F₂ gas at 1000 K and 1 bar. Under the conditions that favour it least, it costs 14.60 eV more. Where the energy is below zero, the defect would form until it had moved the Fermi level.", "At a charge of −2 the defect can capture an electron from the conduction-band bottom, which frees 6.46 eV. Its luminescence isn't settled, since its levels aren't, so these numbers are only for information. The atoms then move, by 3.6 amu^½ Å in mass-weighted distance, and give 2.36 eV to phonons, so the emission peaks at 4.09 eV. Of that relaxation, 0.68 eV is the correction for the cell's size, mostly for the ions' polarisation beyond it. The motion and its forces are only those within the cell. By the forces that set off that motion, the phonons' mean energy is 35 meV, and so the Huang–Rhys factor is 68. That makes the band 0.67 eV wide at half its height in the cold, and 0.88 eV at 300 K. The two states' parabolas cross 1.8 eV up, which is the classical barrier to capture without light. Any error in HSE06's gap passes into these energies.", "At a charge of +2 and +1 at least one starting structure didn't settle, or rearranged the whole cell, and is left out. At a charge of −1 or above, the vacancy's holes can bond the anions around it in many ways. So further starting structures brought those anions together, or moved one towards the empty site. The most promising new structures, if any, were also relaxed in r²SCAN, and count where it finds them clearly lower. A still lower one isn't ruled out.", "These further numbers aren't settled. A state at a charge of +3 isn't counted, since this method can't put a further, loosely held hole on the same footing as the trapped first one. If it is counted, then by r²SCAN's own states, at +3, +1, 0, −1, −2 and −3, without the trapped one, (+3/+1) lies 0.54 eV above the valence-band top.", "The remaining notes are on the crystal's structure and ground state.", "The crystal lies 18 meV per atom above another structure of this formula, a measured one (COD 4124705) in space group Pnma."], "on_the_method": {"known_error": "This sort of defect wasn't checked systematically, but donors' levels deeper than 0.1 eV were 0.4 eV from measured ones on average, and anion vacancies' 0.6 eV; formation energies were 0.5 eV off for Schottky and Frenkel pairs, nearly all in halides, and a like calculation of neutral oxygen vacancies was 0.8 eV off."}}, "run_times": {"this_property": ["Our DFT code, r²SCAN single point (8 atoms, 112 k-points): 5 s on 4 vCPUs (AMD EPYC).", "Our DFT code, HSE06 single point with band energies (8 atoms, 96 k-points, bands at 1 k-point): 14 s on 16 vCPUs (AMD EPYC).", "Our DFT code, r²SCAN single point with band energies (8 atoms, 200 k-points, bands at 4 k-points): 6 s on 4 vCPUs (AMD EPYC).", "Our DFT code, r²SCAN DFPT Γ-point phonons, permittivity and Born charges with their ground state (8 atoms, 112 k-points, further k-points of its own for the field's response): 13 s on 16 vCPUs (AMD EPYC).", "pydefect, finite-size charge corrections, 60 runs: 2 to 4 s each on 4 vCPUs, summing to 2.5 min.", "Its runs, timed or not, include those on the perfect crystal, and any on an element, but not those behind its hull of competing phases."]}}